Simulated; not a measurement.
{"formula": "Ca2Au2In3Al", "space_group": "Cm", "property": "optical response and colour of a metal", "method": {"name": "r²SCAN", "program": "dft", "known_error": "In our tests on 21 metals, its reflectance near 633 nm missed the measured one by 4 percentage points in the median, but by 19 to 28 in copper, TiN and AuAl₂, and in an earlier test by 38 in VN."}, "notes": ["The spectrum is that of independent particles, without local fields or spin–orbit coupling. The free electrons' damping isn't calculated, but taken as 0.1 eV. The transitions between bands are smeared by 0.1 eV, and their lifetimes, which would smooth peaks and dips, are left out.", "A reflectance is a flat surface's at normal incidence, and the colour is that of its mirror reflection in daylight. They and ε are means over polarisations. The film is free-standing and has that mean ε, and the sunlight is AM1.5G. The sphere is far smaller than the wavelength, and a value for a range is a mean over photon energy.", "r²SCAN puts the filled d bands of Au too high, so any transitions from them begin too low, in a true metal by some tenths of an eV.", "The lowest plasmon is taken as the first energy at which ε₁ rises through zero with an ε₂ under 2, or under 5 if that zero is sharp. The strongest peak of energy loss can lie far higher. Over 8 eV ε₁ often grazes zero, so the plasmon can be many eV wide, and another zero could have counted. Its energy hasn't been tested against measurement."], "values": {"unscreened_plasma_energy_of_free_electrons_eV": 4.49, "least_unscreened_plasma_energy_over_polarisations_eV": 4.0, "polarisation_of_plasmon_and_onset": "in the direction in which the crystal conducts best", "lowest_plasmon_eV": 11.76, "interband_onset_eV": null, "reflectance_percent": {"450 nm": 62, "550 nm": 56, "633 nm": 56, "650 nm": 56}, "permittivity_at_633_nm": {"ε1": -1.6, "ε2": 22}, "interband_ε2": {"0.5 eV": 38, "0.75 eV": 34, "1 eV": 26, "1.25 eV": 25, "1.5 eV": 26, "2 eV": 22, "3 eV": 14, "5 eV": 4.2}, "plasmonic_quality_−ε1/ε2_at_633_nm": 0.07, "colour_CIELAB": {"L*": 80, "a*": 1, "b*": -5, "C*": 5}, "sunlight_absorbed_by_an_opaque_piece_percent": 40, "daylight_through_a_10_nm_film_percent": 20, "width_of_hyperbolic_range_eV": 0.0, "absorption_of_a_small_sphere_in_water_um2_per_um3": {"400 to 700 nm": 13, "700 to 1350 nm": 5.6}, "mean_interband_ε2_from_800_to_2500_nm": 29}, "structure": {"cell": {"a": 10.726, "b": 4.535, "c": 7.45, "beta": 90.85}, "sites": [["Ca", "2a", 0, 0, 0], ["Ca", "2a", 0.1508, 0, 0.5139], ["Au", "2a", 0.2791, 0, 0.9777], ["Au", "2a", 0.8564, 0, 0.5143], ["In", "2a", 0.4338, 0, 0.2991], ["In", "2a", 0.4538, 0, 0.7002], ["In", "2a", 0.7094, 0, 0.196], ["Al", "2a", 0.7216, 0, 0.8069]], "relaxed_in": "r²SCAN", "starting_structure": "a calculated one from the Open Quantum Materials Database"}, "ground_state": {"method": "r²SCAN", "program": "dft", "energy_above_hull_meV_per_atom": 18, "magnetic_order": "none"}, "notes_on_the_results": {"notes": ["The free electrons' plasma energy is 4.49 eV (5.1 along b, 4.3 along c and 4.0 along a). The plasmon is given for light polarised in the direction in which the crystal conducts best. That polarisation's ε₁ first rises through zero at 1.39 eV, but with an ε₂ of 13 that is too damped to count as a plasmon. The lowest zero that is sharp, or has little loss, is the plasmon at 11.76 eV.", "For light polarised in the direction in which the crystal conducts best, the ε₂ of the transitions between bands is already over 1 at 0.3 eV, the lowest energy that is looked at, so no onset is given. A clear window, in which it stays under 1 just above the plasmon, is looked for only where the plasmon lies under 5 eV.", "At 633 nm, by axis, ε is −8.5 + 30i at 11° from a, −3.9 + 21i at 12° from c and 7.5 + 16i along b. Depending on the polarisation, the reflectance runs from 45 to 65%, a contrast of 21 points by the unrounded values.", "The absorption of a small sphere of it in water has no strong, clear peak between 0.5 and 5 eV, but rises to 121 μm² per μm³ by 5 eV. The sphere's plasmon needs ε₁ near −3.5 and a small ε₂.", "From 0.72 eV to 2.56 eV, ε₁ is negative for one polarisation and positive for another. But to count as hyperbolic it has to be larger in size than ε₂ in both, and no such range is 0.05 eV wide. Within that stretch it comes nearest at 1.12 eV, where ε is −8.1 + 15i along b and 13 + 31i along a."]}, "run_times": {"this_property": ["r²SCAN single point with independent-particle optics (8 atoms, 320 k-points, 80-point k-mesh for the optics, 113 bands, k·p interpolation between the k-points): 1.9 min on 4 vCPUs (AMD EPYC)."]}}